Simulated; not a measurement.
{"title": "SiH₂Cl₂(g) + H* → SiH₂Cl* + HCl(g), at a surface C atom on H-covered 4H-SiC(000-1)", "sort": "exchange with a surface group", "process": "epitaxy on 4H-SiC from the vapour, or its doping, pretreatment or contamination", "equation": "SiH₂Cl₂(g) + H* → SiH₂Cl* + HCl(g)", "surface": "H-covered 4H-SiC(000-1): the face that ends in C. Each dangling bond bears H. The site is a surface C atom. In the equation, * marks a group on the surface.", "molecules": ["dichlorosilane"], "series": [{"series": "exchange with a surface group, as the reaction changes (crystal: 4H-SiC; face: (000-1); cover of the other sites: H; at a surface C atom)", "what_changes": "the reaction", "here": "SiH₂Cl₂(g) + H* → SiH₂Cl* + HCl(g)"}, {"series": "exchange with a surface group, as the face changes (reaction: SiH₂Cl₂(g) + H* → SiH₂Cl* + HCl(g); crystal: 4H-SiC; cover of the other sites: H)", "what_changes": "the face", "here": "(000-1), at a surface C atom"}, {"series": "exchange with a surface group, as the crystal changes (reaction: SiH₂Cl₂(g) + H* → SiH₂Cl* + HCl(g); face: (000-1); cover of the other sites: H)", "what_changes": "the crystal", "here": "4H-SiC, at a surface C atom"}], "method": {"slab": "The slab has 8 atomic layers, and was built at the bulk's r²SCAN+rVV10 lattice constants. Its lowest two layers are held, as is the underside's ending of H. The top's reconstruction and cover were chosen, and weren't tested against others. For this record DFT relaxed all but the 36 held atoms of the slab's 120 (Si₄₈C₄₈H₂₄), in a periodic cell of 10.65 by 10.65 Å at 120° (0.98 nm²) that is 27.5 Å high. Any DFT that went into making the slab beforehand, as for its lattice constants, was done in our DFT code, another plane-wave PAW code.", "dft": "Plane-wave PAW DFT in VASP 6.6.1, with a cutoff of 500 eV, a 2×2 mesh of k-points shifted from Γ by 0.5 and 0.5 of a step, Gaussian smearing of 0.02 eV and a dipole correction. Each gas is one molecule in a box, at the same cutoff. The PAW datasets are VASP's C_GW_new, Cl_h, H_GW and Si, whose projectors are applied in real space on slabs. Structures were converged on r²SCAN+rVV10's own forces, to 0.03 eV/Å unless a doubt says otherwise, by our optimiser, in which a learned potential only chooses the next point. Each energy is then a single point from a fresh start, with its total moment held at a whole number. Where a closed shell on a slab had orbitals that polarise easily, or a narrow gap, a start with opposed moments was tried too, and a triplet if that won, if the gap was narrow or, in r²SCAN+rVV10, if one atom had filled and empty levels close together. A molecule with a small gap was tried at other total moments. Other methods began from r²SCAN+rVV10's moments, and on a slab kept an open shell's total. The lowest state is given, and that search can miss a lower one. The values in HSE06-D3(BJ), rev-vdW-DF2 and RPBE are such single points on r²SCAN+rVV10's structures, and not those methods' own minima or saddles. RPBE has no dispersion term, so can put a state that dispersion binds, as it does a large adsorbed molecule, far too high. Short launches in RPBE start each run, seed its spins, and print the charges of r²SCAN+rVV10's orbitals, which they then hold still. Their energies and forces, of which VASP can warn, aren't used.", "search": "Paths were searched with the potential PET-MAD (PET-MAD-S 1.6, learned from r²SCAN without spin), with D3(BJ) added. From 2 choices of reacting atoms it relaxed 107 poses with the bonds half made, tried to climb from 16 of them to saddles, and drove the bonds from 10 other starts, and found 19 paths, repeats included. The choices were of these sorts: the two bonds swap partners; the molecule's Si atom gives one of its own H atoms to the leaving group, and takes the surface's. 2 of the lowest paths were then tried in DFT. The record gives one that runs downhill from the gas if there is one, and otherwise the lowest, preferring those without side reactions. Each saddle has a negative curvature in DFT, and was followed down on both sides. A lower path, or another reaction altogether, may exist. Any barrier between the gas and the path's start wasn't searched for in DFT.", "clusters": "A value “on a cluster” is the slab's in HSE06-D3(BJ), plus the named method's less HSE06-D3(BJ)'s on CH12Cl2Si4, which is cut from each structure around the reacting atoms, with H on its 9 cut bonds. A gas is its own cluster. Those runs are PySCF's, all-electron and scalar-relativistic (X2C), with density fitting and no counterpoise correction. The functionals are in x2c-TZVPPall with added diffuse functions, and the VV10 and rVV10 terms are evaluated on densities that were converged without them. CCSD(T) is on restricted Hartree–Fock orbitals in x2c-TZVPPall, with a frozen core, and without the empty natural orbitals that MP2 and HSE06 hardly fill. MP2 adds those orbitals and the step to x2c-QZVPPall with diffuse functions, without extrapolating. Whatever the cluster leaves out, such as most of a molecule's binding by dispersion, stays the hybrid's. As a test of the cut, the change from r²SCAN+rVV10 to HSE06-D3(BJ) in the barrier differs by 0.15 eV between cluster and slab, or 6% of that value. In six other cases, ωB97M-V's values on a cluster lay a mean 0.07 eV (6%) from its values on the whole slab in our DFT code, mostly binding more, and 0.19 eV (25%) for one adsorption.", "zero_point_terms": "They are harmonic, from the vibrations of 10 atoms at and around the reacting bonds, with all the others held. Each is for r²SCAN+rVV10's own states, and needn't suit a method whose value is between others. DFT's are from central differences of 0.03 Å, which soften the turning of an X–H, so that a free H₂'s or HF's reads up to about 200i cm⁻¹. "}, "known_errors": ["This sort of step hasn't been checked against measurements. Where 17 of our saddles' energies from the gas were set against experiments, mostly for small molecules on silicon and metals, r²SCAN+rVV10 was off by 0.38 eV on average (70% of their mean size), and too low in 16. On the same structures the error was 0.30 eV (55%) in rev-vdW-DF2, 0.28 eV (51%) in RPBE. These checks, and any counts of repeated searches, are from calculations in our DFT code, another code. On our DFT code's structures for 81 cases, VASP's barriers and energies differed from that code's by a mean 0.016 eV in r²SCAN+rVV10 (1.4% of their mean size), by 0.009 eV or less in HSE06-D3(BJ) and RPBE (under 1%), and by 0.031 eV in rev-vdW-DF2 (3%). In the 38 quickest of 64 cases that were repeated whole, r²SCAN+rVV10's values differed by a median 0.013 eV (1%). But three of those searches ended with another path or site, and had values up to fourfold, or 1.5 eV, apart.", "In 94 random steps of this kind, a second search with two to four times the tries found a path more than 0.1 eV lower, or one with no barrier, in 6, where barriers averaged 1.0 eV. Six slower ones hadn't ended, and neither search can find a mechanism that wasn't among its routes.", "In our DFT code, a finer k-mesh moved barriers and reaction energies by under 0.01 eV on average (under 1%), and by 0.17 eV at most.", "Energies are electronic ones, extrapolated to no smearing, with no zero-point, thermal or entropy terms and no spin–orbit coupling. They hold for this slab and coverage, and the slab's size wasn't varied for this case."], "reacting_bonds": {"site_and_mechanism": "the two bonds swap partners", "bonds_to_form": ["Si121–C6", "Cl122–H119"], "bonds_to_break": ["Si121–Cl122", "C6–H119"]}, "outcome": "One saddle was found on the path.", "values": [{"quantity": "barrier", "definition": "The energy of the saddle less that of the path's start.", "eV": {"r²SCAN+rVV10": 2.53, "CCSD(T) on a cluster": 2.65, "HSE06-D3(BJ)": 2.42, "rev-vdW-DF2": 2.4, "RPBE": 3.07, "ωB97M-V on a cluster": 2.6}, "agreement": "The slab's 3 methods with dispersion span 0.13 eV, or 5% of r²SCAN+rVV10's value.", "zero_point_term_to_add_eV": {"r²SCAN+rVV10": -0.13}}, {"quantity": "saddle's energy from the gas", "definition": "The energy of the saddle less that of the reactants apart. It's negative where the saddle lies below the gas's level.", "eV": {"r²SCAN+rVV10": 2.24, "CCSD(T) on a cluster": 2.28, "HSE06-D3(BJ)": 2.0, "rev-vdW-DF2": 2.1, "RPBE": 3.21, "ωB97M-V on a cluster": 2.22}, "agreement": "The slab's 3 methods with dispersion agree on the sign, and span 0.24 eV, or 11% of r²SCAN+rVV10's value. RPBE, without dispersion, has the same sign as r²SCAN+rVV10.", "zero_point_term_to_add_eV": {"r²SCAN+rVV10": -0.12}}, {"quantity": "reverse barrier", "definition": "The energy of the saddle less that of the path's end.", "eV": {"r²SCAN+rVV10": 2.0, "CCSD(T) on a cluster": 2.25, "HSE06-D3(BJ)": 2.04, "rev-vdW-DF2": 1.93, "RPBE": 2.2, "ωB97M-V on a cluster": 2.17}, "agreement": "The slab's 3 methods with dispersion span 0.11 eV, or 6% of r²SCAN+rVV10's value.", "zero_point_term_to_add_eV": {"r²SCAN+rVV10": -0.05}}, {"quantity": "largest rise", "definition": "Each method's own largest rise from one state to a later one, between the reactants and the products, among the states that it calculated. In r²SCAN+rVV10 it's from the path's start to the saddle.", "eV": {"r²SCAN+rVV10": 2.53, "CCSD(T) on a cluster": 2.65, "HSE06-D3(BJ)": 2.42, "rev-vdW-DF2": 2.4, "RPBE": 3.21, "ωB97M-V on a cluster": 2.6}, "agreement": "The slab's 3 methods with dispersion span 0.13 eV, or 5% of r²SCAN+rVV10's value.", "zero_point_term_to_add_eV": {"r²SCAN+rVV10": -0.13}}, {"quantity": "adsorption energy", "definition": "The energy of the path's start less that of the reactants apart. It's negative where the gas binds, before it reacts. Only places near the reacting sites were searched.", "eV": {"r²SCAN+rVV10": -0.29, "CCSD(T) on a cluster": -0.37, "HSE06-D3(BJ)": -0.42, "rev-vdW-DF2": -0.3, "RPBE": 0.14, "ωB97M-V on a cluster": -0.38}, "agreement": "The slab's 3 methods with dispersion agree on the sign, and span 0.13 eV, or 45% of r²SCAN+rVV10's value. RPBE, without dispersion, has the opposite sign to r²SCAN+rVV10.", "zero_point_term_to_add_eV": {"r²SCAN+rVV10": 0.01}}, {"quantity": "reaction energy", "definition": "The energy of the products apart less that of the reactants apart. It's negative where the step releases energy. The surface after was relaxed from this path's end, and may not be in its lowest form.", "eV": {"r²SCAN+rVV10": 0.53, "CCSD(T) on a cluster": 0.3, "HSE06-D3(BJ)": 0.28, "rev-vdW-DF2": 0.45, "RPBE": 1.02, "ωB97M-V on a cluster": 0.33}, "agreement": "The slab's 3 methods with dispersion agree on the sign, and span 0.25 eV, or 47% of r²SCAN+rVV10's value. RPBE, without dispersion, has the same sign as r²SCAN+rVV10.", "zero_point_term_to_add_eV": {"r²SCAN+rVV10": -0.11}}, {"quantity": "reaction energy before anything leaves", "definition": "The energy of the path's end less that of the reactants apart.", "eV": {"r²SCAN+rVV10": 0.24, "CCSD(T) on a cluster": 0.04, "HSE06-D3(BJ)": -0.03, "rev-vdW-DF2": 0.17, "RPBE": 1.01, "ωB97M-V on a cluster": 0.05}, "agreement": "The slab's 3 methods with dispersion lie on both sides of zero, and span 0.27 eV, or 112% of r²SCAN+rVV10's value. RPBE, without dispersion, has the same sign as r²SCAN+rVV10.", "zero_point_term_to_add_eV": {"r²SCAN+rVV10": -0.07}}, {"quantity": "desorption energy of what leaves", "definition": "The energy of the products apart less that of the path's end. It includes the surface's relaxation afterwards, and no barrier to it was searched for.", "eV": {"r²SCAN+rVV10": 0.29, "CCSD(T) on a cluster": 0.27, "HSE06-D3(BJ)": 0.32, "rev-vdW-DF2": 0.29, "RPBE": 0.01, "ωB97M-V on a cluster": 0.28}, "agreement": "The slab's 3 methods with dispersion agree on the sign, and span 0.03 eV, or 10% of r²SCAN+rVV10's value.", "zero_point_term_to_add_eV": {"r²SCAN+rVV10": -0.04}}], "rate_constants": {"about": "log₁₀ of rates in s⁻¹ over one saddle at one site, by harmonic transition-state theory. Each takes its method's energies, and r²SCAN+rVV10's quantum vibrations of the atoms that the zero-point terms cover, with those under 50 cm⁻¹ raised to that. The spread is that of the methods with dispersion. It isn't the whole error, since tunnelling, other paths, anharmonic motion and the other atoms' entropy are left out. None is given where a barrier is too low for the theory, or from a molecule that the method binds by under 3kT. They haven't been checked against measurements, and aren't rates of growth or etching.", "tables": [{"of": "From the gas over the saddle. It's for a free site and an ideal gas at 1 Torr, and holds while adsorbed molecules mostly desorb again. None is given where they would mostly fill the site.", "rates": [{"celsius": 1100, "log10_per_second": {"r²SCAN+rVV10": -6.5, "CCSD(T) on a cluster": -6.6, "HSE06-D3(BJ)": -5.6, "rev-vdW-DF2": -5.9, "RPBE": -10.0, "ωB97M-V on a cluster": -6.4}, "spread_in_decades": 1.0}, {"celsius": 1350, "log10_per_second": {"r²SCAN+rVV10": -5.1, "CCSD(T) on a cluster": -5.2, "HSE06-D3(BJ)": -4.3, "rev-vdW-DF2": -4.6, "RPBE": -8.1, "ωB97M-V on a cluster": -5.0}, "spread_in_decades": 0.9}, {"celsius": 1600, "log10_per_second": {"r²SCAN+rVV10": -4.1, "CCSD(T) on a cluster": -4.2, "HSE06-D3(BJ)": -3.4, "rev-vdW-DF2": -3.7, "RPBE": -6.6, "ωB97M-V on a cluster": -4.0}, "spread_in_decades": 0.8}]}, {"of": "From the path's start over the saddle. The molecule can desorb instead, so this doesn't rank gases by how readily they react.", "rates": [{"celsius": 1100, "log10_per_second": {"r²SCAN+rVV10": null, "CCSD(T) on a cluster": 2.2, "HSE06-D3(BJ)": 3.0, "rev-vdW-DF2": null, "RPBE": null, "ωB97M-V on a cluster": 2.4}}]}]}, "notes": ["HSE06-D3(BJ)'s exact exchange is on VASP's coarser grid (PRECFOCK = Fast). "], "states": {"about": "All of these are r²SCAN+rVV10's, unless a key names another method. An atom's number is its place in the cell, and a bonded neighbour is any atom within about 1.3 times the sum of the covalent radii, which at a saddle can be a mere contact. Energies count from the surface before the step, with any arriving gas far away. An imaginary wavenumber is from DFT's curvature along a direction that the optimiser's model gave, so its size is roughly a lower limit. Stiff vibrations are the harmonic ones above 1300 cm⁻¹, of the atoms around the reacting bonds alone. A slab's gap and edges are those of the whole thin slab at its k-points, surface states and underside included, so they aren't the material's own. Those points omit Γ, so they can overstate even the slab's gap, and serve only to compare states. Where a molecule has no bound empty level, its LUMO is a state of its box. The dipole is the whole cell's, and is positive where its positive end is on top. Bader's charges are from VASP's smooth valence density, in basins that critic2 found, and in tests lay up to 0.23 e from those of our DFT code (about 6% of Si's, and 10% of H's). ", "in_order": [{"state": "the surface before the step", "is": "a minimum", "lengths_Å": {"C6–H119": 1.1}, "stiff_vibrations_per_cm": [2989], "bonded_neighbours_Å": {"C6": "H119 1.10, Si20 1.87, Si17 1.87, Si16 1.87", "H119": "C6 1.10"}, "bader_charges_e": {"C6": -2.11, "H119": 0.03}, "gap_eV": {"r²SCAN+rVV10": 3.24, "HSE06-D3(BJ)": 3.81}, "band_edges_from_the_vacuum_eV": {"r²SCAN+rVV10": {"highest_filled": -4.18, "lowest_empty": -0.94}, "HSE06-D3(BJ)": {"highest_filled": -4.56, "lowest_empty": -0.75}}, "dipole_e_Å": 1.11}, {"state": "the arriving gas", "is": "a molecule of SiH₂Cl₂", "lengths_Å": {"Si121–Cl122": 2.04}, "stiff_vibrations_per_cm": [2264, 2277], "bonded_neighbours_Å": {"Si121": "H125 1.47, H124 1.47, Cl123 2.04, Cl122 2.04", "Cl122": "Si121 2.04"}, "bader_charges_e": {"Si121": 2.76, "Cl122": -0.76}, "homo_lumo_gap_eV": {"r²SCAN+rVV10": 7.41, "HSE06-D3(BJ)": 8.05}}, {"state": "the path's start", "is": "a minimum", "energy_eV": -0.29, "lengths_Å": {"Si121–C6": 4.08, "Cl122–H119": 3.11, "Si121–Cl122": 2.04, "C6–H119": 1.1}, "stiff_vibrations_per_cm": [2260, 2276, 3007], "bonded_neighbours_Å": {"C6": "H119 1.10, Si20 1.87, Si17 1.87, Si16 1.87", "H119": "C6 1.10", "Si121": "H125 1.47, H124 1.47, Cl123 2.04, Cl122 2.04", "Cl122": "Si121 2.04"}, "bader_charges_e": {"C6": -2.1, "H119": 0.01, "Si121": 2.75, "Cl122": -0.75, "sum over the atoms from the gas": 0.0}, "gap_eV": {"r²SCAN+rVV10": 3.23, "HSE06-D3(BJ)": 3.67}, "dipole_e_Å": 1.17}, {"state": "the saddle", "is": "a saddle", "energy_eV": 2.24, "lengths_Å": {"Si121–C6": 1.98, "Cl122–H119": 1.74, "Si121–Cl122": 2.86, "C6–H119": 1.39}, "angles_deg": {"Cl122–Si121–C6": 78, "H119–C6–Si121": 69, "Si121–Cl122–H119": 42, "C6–H119–Cl122": 171}, "imaginary_wavenumber_per_cm": 908, "stiff_vibrations_per_cm": [1322, 2273, 2308], "bonded_neighbours_Å": {"C6": "H119 1.39, Si16 1.96, Si20 1.97, Si121 1.98, Si17 2.05", "H119": "C6 1.39", "Si121": "H124 1.46, H125 1.47, C6 1.98, Cl123 2.06", "Cl122": "none"}, "bader_charges_e": {"C6": -2.46, "H119": 0.25, "Si121": 2.69, "Cl122": -0.62}, "gap_eV": {"r²SCAN+rVV10": 3.21, "HSE06-D3(BJ)": 3.79}, "dipole_e_Å": 0.3}, {"state": "the path's end", "is": "a minimum", "energy_eV": 0.24, "lengths_Å": {"Si121–C6": 1.84, "Cl122–H119": 1.3, "Si121–Cl122": 4.25, "C6–H119": 4.35}, "stiff_vibrations_per_cm": [2223, 2231, 2714], "bonded_neighbours_Å": {"C6": "Si121 1.84, Si16 1.90, Si17 1.90, Si20 1.91", "H119": "Cl122 1.30", "Si121": "H124 1.48, H125 1.48, C6 1.84, Cl123 2.11", "Cl122": "H119 1.30"}, "bader_charges_e": {"C6": -2.75, "H119": 0.33, "Si121": 2.69, "Cl122": -0.36}, "gap_eV": {"r²SCAN+rVV10": 3.23, "HSE06-D3(BJ)": 3.81}, "dipole_e_Å": 0.67}, {"state": "the surface after the step", "is": "a minimum", "lengths_Å": {"Si121–C6": 1.85}, "stiff_vibrations_per_cm": [2216, 2218], "bonded_neighbours_Å": {"C6": "Si121 1.85, Si17 1.90, Si16 1.90, Si20 1.91", "Si121": "H125 1.48, H124 1.48, C6 1.85, Cl123 2.08"}, "bader_charges_e": {"C6": -2.75, "Si121": 2.71}, "gap_eV": {"r²SCAN+rVV10": 3.23, "HSE06-D3(BJ)": 3.81}, "band_edges_from_the_vacuum_eV": {"r²SCAN+rVV10": {"highest_filled": -4.84, "lowest_empty": -1.6}, "HSE06-D3(BJ)": {"highest_filled": -5.24, "lowest_empty": -1.43}}, "dipole_e_Å": 0.76}, {"state": "the leaving gas", "is": "a molecule of HCl", "lengths_Å": {"Cl122–H119": 1.28}, "stiff_vibrations_per_cm": [2978], "bonded_neighbours_Å": {"H119": "Cl122 1.28", "Cl122": "H119 1.28"}, "bader_charges_e": {"H119": 0.3, "Cl122": -0.3}, "homo_lumo_gap_eV": {"r²SCAN+rVV10": 7.79, "HSE06-D3(BJ)": 8.31}}]}, "structures": {"about": "Positions in Å of the reacting groups and the atoms that hold them, with the vacuum along +z. The slab is periodic in its plane, so two bonded atoms may be printed a cell apart. The minima and saddles are r²SCAN+rVV10's.", "the path's start": "C6 3.55 3.07 15.64; Si16 4.44 1.54 15.05; Si17 1.77 3.08 15.04; Si20 4.44 4.61 15.05; H119 3.54 3.07 16.74; Si121 4.16 3.51 19.64; Cl122 2.21 4.03 19.38; Cl123 4.41 1.52 19.25; H124 4.99 4.28 18.69; H125 4.53 3.75 21.05", "the saddle": "C6 3.59 3.07 15.93; Si16 4.44 1.51 15.10; Si17 1.73 3.07 15.08; Si20 4.44 4.64 15.11; H119 2.62 3.10 16.92; Si121 4.40 3.10 17.74; Cl122 1.61 3.15 18.33; Cl123 4.23 1.36 18.82; H124 5.86 3.12 17.63; H125 4.04 4.34 18.44", "the path's end": "C6 3.55 3.07 15.72; Si16 4.44 1.53 15.06; Si17 1.77 3.07 15.06; Si20 4.44 4.62 15.05; H119 0.84 2.73 19.11; Si121 3.63 3.22 17.56; Cl122 -0.27 3.38 19.24; Cl123 2.79 1.64 18.67; H124 5.01 3.27 18.09; H125 2.88 4.39 18.08"}, "run_times": ["relaxations with the learned potential PET-MAD and D3(BJ) (120 atoms): 32 s on 8 vCPUs (AMD EPYC).", "search for the step's paths with the learned potential PET-MAD and D3(BJ) (125 atoms): 4,236 s on 16 vCPUs (AMD EPYC).", "single points of a molecule or a capped cluster in HSE06-D3(BJ), ωB97M-V, r²SCAN+rVV10, in a triple-zeta basis, in PySCF, 7 runs (2 to 19 atoms): 8 to 167 s each on 8 vCPUs (AMD EPYC, Intel Xeon).", "CCSD(T) of a molecule or a capped cluster in a triple-zeta basis, with MP2 in a quadruple-zeta one, in PySCF, 4 runs (2 to 17 atoms): 6 to 193 s each on 8 vCPUs (AMD EPYC, Intel Xeon).", "CCSD(T) of a molecule or a capped cluster in a triple-zeta basis, with MP2 in a quadruple-zeta one, in PySCF, 3 runs (19 atoms): 523 to 604 s each on 16 vCPUs (AMD EPYC)."]}